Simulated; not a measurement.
{"material": "amorphous SiO₂/largely crystalline HfO₂ with an oxide layer of 50% Al and 50% Sn", "family": "dipole layers between amorphous silica and largely crystalline hafnia", "design": {"dopant": "Al", "codopant": "Sn", "share": 50}, "added_cations_1e14_per_cm2": {"Al": 3.63, "Sn": 3.63}, "method": "Learned potentials made this structure. NEP89 quenched the two films, and PET-MAD relaxed them, and then, with every mass set to 25 u, melted the middle of the stack at 5000 K, held it at 3200 K for 4.5 ps, cooled it to 1400 K in 9 ps and then to 100 K, and relaxed it. r²SCAN at 500 eV (PAW, Γ point, dipole correction) then relaxed it for up to 12 steps, towards 0.12 eV/Å. Atoms tagged 0 stayed where the potentials put them, and those tagged 2 moved as one body. The undoped stacks' and crystalline oxides' values were calculated beforehand in the DFT code, with the same PAW files. A threshold shift is the vacuum step of a blank, which is the same stack with a layer of HfO₂, less this stack's.", "check_against_measurements": "This method missed its check: for six elements, differences between mean shifts were 0.32 V off, where 0.25 was allowed and predicting no change gives 0.44. That supports a large change's direction, and not its size. The other quantities are unchecked. Measured with Al alone, in other stacks: +40 mV for each 10¹⁴/cm² (Suarez-Segovia et al., IEEE Electron Device Letters), and +0.12 V for 0.56 nm of its oxide (Zheng et al., IEEE Transactions on Electron Devices, 2022). No measured shift was compared for Sn.", "limits": "There is no silicon channel, gate metal or fixed charge, and the layer was put at the interface by hand. The potentials have no explicit long-range electrostatics. PET-MAD's energies favour large dipoles more than r²SCAN's do, so it probably exaggerates differences between layers. The slab's free faces can set its gap. The melt's height is fixed by an assumed volume for each oxide, which the added thickness mostly repeats.", "note": "This is one small glass. Its step scatters from glass to glass by 0.6 to 1.2 V, depending on the layer, so only the mean of many is a prediction. A state's shares are as the DFT code divides it among the atoms, and another division would give other shares.", "zero_of_the_shifts": "The blank only adds HfO₂ to HfO₂, which should shift nothing, yet its vacuum step lies 0.26 ± 0.05 V from that of the stack with no layer, for an unknown cause. So the zero of these shifts is unsure by about that much, and those from the blank were mostly more negative than the measured ones.", "threshold_shift_of_all_cells_V": {"mean": 0.034, "standard_error": 0.079, "cells": 118, "mean_from_the_stack_with_no_layer": 0.298}, "r2SCAN": {"vacuum_step_hafnia_less_silica_eV": -2.595, "slab_gap_eV": 3.04, "highest_filled_state_shares": {"O": 0.97, "Si": 0.03, "Hf": 0.0, "Al": 0.0, "Sn": 0.0}, "lowest_empty_state_shares": {"O": 0.57, "Si": 0.01, "Hf": 0.03, "Al": 0.02, "Sn": 0.36}, "threshold_shift_V": 1.094, "largest_force_left_eV_per_angstrom": 0.063, "dopants": {"Al": {"effective_coordination_number": 4.05, "oxygen_bond_angstrom": 1.787, "share_of_its_oxygens_on_Si": 0.47, "share_of_its_oxygens_on_Hf": 0.59}, "Sn": {"effective_coordination_number": 4.49, "oxygen_bond_angstrom": 2.012, "share_of_its_oxygens_on_Si": 0.41, "share_of_its_oxygens_on_Hf": 0.41}}, "Si_O_Si_bridges": 41, "oxygens_on_one_Si": 14, "O_O_bonds": 0}, "structure_from_the_learned_potentials": {"cell_angstrom": [10.5, 10.5, 29.0], "elements": "O Si O O O O Si O O O Si O O O Si O O Si O Si O Si O O O Si O Si Si O Si Si O O O O Si O O O O O Si O O O O O Si Si Si Si O O O O O O O O Si O O Si Si Si O O Si O Si O O Hf O Hf Hf Hf Hf O Hf O Hf Hf O O Hf O Hf O Hf O Hf O O Hf O O O Hf O Hf O O O O O O O O O O Hf O O O O O O O O O O O Hf Hf Hf O Hf O O Hf O O O O Hf O Hf O Hf O O O O O Al O Sn Al O O Sn O O O O O Al Al Sn O O O O Sn", "tags": "0101000010011010010001010111010000100011110111101101010110111110100100111122112212211212121122221111122122211221212221111222122111121211122221211111111111111111111111", "positions_angstrom": [[2.121, 7.28, 5.261], [6.513, 8.68, 9.998], [10.264, 1.556, 7.996], [6.455, 10.495, 13.328], [2.691, 8.242, 7.751], [8.355, 8.876, 6.816], [4.831, 10.38, 6.145], [0.05, 10.174, 6.036], [6.241, 2.169, 11.754], [6.27, 8.581, 8.384], [0.687, 0.964, 6.773], [0.647, 0.425, 11.362], [1.433, 2.501, 9.88], [10.127, 7.461, 5.632], [9.968, 0.612, 12.514], [0.096, 8.623, 8.048], [5.405, 4.219, 6.411], [5.105, 5.898, 10.199], [1.073, 3.748, 7.601], [0.381, 2.865, 8.756], [3.674, 9.359, 5.567], [8.295, 5.163, 12.96], [3.021, 3.514, 5.738], [8.076, 8.428, 10.346], [0.8, 4.905, 5.277], [1.78, 5.818, 15.296], [0.481, 5.13, 16.171], [1.266, 0.868, 14.551], [0.868, 6.426, 5.845], [4.455, 3.727, 13.063], [1.425, 3.586, 6.026], [3.498, 0.993, 8.368], [4.831, 1.484, 5.671], [4.603, 10.494, 7.738], [6.293, 10.158, 10.712], [6.742, 6.724, 6.654], [9.913, 8.779, 6.586], [4.023, 2.496, 7.97], [3.132, 0.691, 9.945], [1.074, 5.14, 11.152], [8.51, 0.856, 11.871], [6.956, 4.275, 13.351], [6.857, 8.356, 6.898], [3.535, 5.769, 10.553], [2.375, 7.316, 12.323], [9.786, 3.769, 9.491], [5.869, 4.726, 11.028], [1.055, 6.288, 7.464], [2.13, 6.399, 11.03], [5.824, 3.668, 12.269], [1.317, 7.613, 8.354], [8.891, 7.345, 11.197], [0.813, 2.128, 5.623], [10.171, 7.939, 11.934], [2.126, 0.716, 7.515], [1.968, 10.074, 13.865], [2.496, 2.122, 12.178], [6.137, 9.443, 5.902], [9.809, 9.864, 13.621], [1.527, 7.371, 9.892], [1.954, 1.374, 10.897], [9.383, 6.211, 10.139], [2.194, 4.707, 14.222], [5.452, 5.758, 7.025], [6.851, 0.661, 11.915], [3.242, 7.932, 6.233], [4.287, 6.706, 6.418], [5.615, 7.42, 10.546], [4.372, 2.923, 6.427], [5.309, 5.519, 8.631], [10.036, 4.834, 10.674], [7.888, 6.578, 12.246], [6.665, 2.36, 17.706], [7.975, 5.808, 18.62], [2.585, 3.258, 21.718], [4.335, 4.672, 22.203], [4.063, 5.527, 18.093], [9.558, 2.959, 19.609], [4.335, 9.919, 22.217], [6.089, 5.784, 21.923], [6.197, 8.449, 19.573], [9.584, 3.254, 21.722], [0.835, 4.669, 22.203], [2.757, 8.373, 19.642], [1.225, 7.246, 14.834], [2.585, 0.532, 21.921], [9.438, 8.44, 19.631], [4.334, 8.545, 23.689], [0.784, 0.39, 18.234], [7.831, 3.296, 23.676], [3.647, 2.345, 16.412], [9.922, 6.835, 18.551], [9.586, 2.003, 23.305], [2.584, 8.506, 21.733], [4.332, 3.3, 23.674], [0.836, 9.917, 22.217], [2.565, 4.094, 18.014], [4.218, 4.321, 19.995], [2.199, 1.746, 17.674], [0.836, 5.389, 18.202], [6.051, 10.071, 18.29], [7.837, 4.67, 22.207], [0.835, 6.104, 23.734], [7.873, 9.751, 20.041], [4.336, 0.861, 23.734], [6.082, 3.259, 21.72], [6.083, 8.507, 21.734], [0.807, 4.291, 19.98], [7.886, 4.367, 20.111], [0.836, 0.859, 23.735], [0.838, 3.298, 23.674], [7.801, 7.148, 20.154], [2.585, 7.25, 23.313], [4.366, 1.832, 19.162], [7.841, 6.103, 23.737], [9.585, 0.526, 21.926], [6.087, 0.532, 21.923], [2.18, 6.578, 19.08], [7.759, 5.657, 16.415], [9.155, 5.565, 14.228], [0.815, 9.345, 19.971], [9.586, 5.782, 21.919], [9.583, 8.503, 21.732], [4.335, 6.105, 23.733], [6.099, 3.2, 19.53], [7.834, 9.917, 22.219], [6.086, 2.007, 23.304], [9.456, 4.38, 18.097], [2.565, 2.845, 19.594], [0.876, 1.674, 19.869], [7.192, 7.673, 17.914], [2.586, 2.008, 23.303], [4.386, 9.655, 20.113], [2.584, 5.784, 21.918], [2.821, 6.104, 16.535], [6.09, 4.988, 18.45], [7.867, 0.612, 18.251], [7.836, 0.858, 23.739], [9.587, 7.25, 23.313], [0.835, 8.545, 23.689], [6.087, 7.253, 23.314], [4.564, 7.329, 19.011], [7.83, 8.544, 23.69], [9.524, 9.719, 18.059], [5.475, 2.059, 15.088], [7.856, 0.237, 16.065], [2.822, 3.316, 13.373], [2.675, 9.791, 18.255], [6.621, 3.45, 15.97], [9.385, 10.007, 15.415], [9.179, 8.296, 15.611], [9.637, 1.686, 18.054], [7.431, 7.623, 15.946], [0.157, 1.656, 13.606], [9.192, 4.276, 11.938], [2.43, 2.056, 14.829], [4.379, 0.483, 16.61], [5.834, 8.583, 15.381], [4.339, 0.132, 18.425], [9.272, 4.766, 15.751], [5.974, 0.09, 15.242], [7.766, 1.888, 19.866], [0.452, 0.34, 15.925], [8.494, 3.219, 15.604], [4.753, 4.103, 16.506], [1.014, 8.389, 13.28]]}, "structure_after_r2SCAN": {"cell_angstrom": [10.5, 10.5, 29.0], "elements": "O Si O O O O Si O O O Si O O O Si O O Si O Si O Si O O O Si O Si Si O Si Si O O O O Si O O O O O Si O O O O O Si Si Si Si O O O O O O O O Si O O Si Si Si O O Si O Si O O Hf O Hf Hf Hf Hf O Hf O Hf Hf O O Hf O Hf O Hf O Hf O O Hf O O O Hf O Hf O O O O O O O O O O Hf O O O O O O O O O O O Hf Hf Hf O Hf O O Hf O O O O Hf O Hf O Hf O O O O O Al O Sn Al O O Sn O O O O O Al Al Sn O O O O Sn", "tags": "0101000010011010010001010111010000100011110111101101010110111110100100111122112212211212121122221111122122211221212221111222122111121211122221211111111111111111111111", "positions_angstrom": [[2.121, 7.28, 5.261], [6.53, 8.631, 9.987], [10.264, 1.556, 7.996], [6.554, 10.266, 13.249], [2.691, 8.242, 7.751], [8.355, 8.876, 6.816], [4.831, 10.38, 6.145], [0.05, 10.174, 6.036], [6.301, 2.06, 11.758], [6.27, 8.581, 8.384], [0.687, 0.964, 6.773], [0.663, 0.344, 11.293], [1.444, 2.468, 9.87], [10.127, 7.461, 5.632], [10.03, 0.502, 12.476], [0.096, 8.623, 8.048], [5.405, 4.219, 6.411], [5.115, 5.845, 10.197], [1.073, 3.748, 7.601], [0.381, 2.865, 8.756], [3.674, 9.359, 5.567], [8.224, 5.133, 12.933], [3.021, 3.514, 5.738], [8.096, 8.396, 10.379], [0.8, 4.905, 5.277], [1.842, 5.562, 15.222], [0.509, 4.833, 15.992], [1.385, 0.656, 14.487], [0.868, 6.426, 5.845], [4.533, 3.518, 13.133], [1.425, 3.586, 6.026], [3.498, 0.993, 8.368], [4.831, 1.484, 5.671], [4.603, 10.494, 7.738], [6.312, 10.114, 10.666], [6.742, 6.724, 6.654], [9.913, 8.779, 6.586], [4.023, 2.496, 7.97], [3.155, 0.64, 9.928], [1.088, 5.092, 11.066], [8.565, 0.787, 11.873], [6.97, 4.162, 13.313], [6.857, 8.356, 6.898], [3.543, 5.72, 10.513], [2.41, 7.208, 12.3], [9.761, 3.7, 9.539], [5.833, 4.632, 11.032], [1.055, 6.288, 7.464], [2.141, 6.346, 10.979], [5.841, 3.544, 12.246], [1.317, 7.613, 8.354], [8.864, 7.262, 11.2], [0.813, 2.128, 5.623], [10.163, 7.657, 12.028], [2.126, 0.716, 7.515], [2.056, 9.876, 13.759], [2.523, 1.986, 12.154], [6.137, 9.443, 5.902], [9.873, 9.712, 13.525], [1.518, 7.366, 9.896], [1.961, 1.304, 10.846], [9.315, 6.135, 10.12], [2.201, 4.524, 14.072], [5.452, 5.758, 7.025], [6.912, 0.55, 11.886], [3.242, 7.932, 6.233], [4.287, 6.706, 6.418], [5.655, 7.356, 10.549], [4.372, 2.923, 6.427], [5.309, 5.519, 8.631], [10.04, 4.804, 10.674], [7.803, 6.516, 12.217], [6.957, 1.932, 17.588], [8.252, 5.252, 18.535], [2.837, 2.629, 21.595], [4.588, 4.043, 22.08], [4.304, 4.974, 18.071], [9.818, 2.414, 19.481], [4.587, 9.29, 22.094], [6.342, 5.155, 21.8], [6.458, 7.9, 19.407], [9.836, 2.625, 21.599], [1.087, 4.04, 22.08], [3.0, 7.794, 19.508], [1.431, 7.057, 14.852], [2.837, -0.097, 21.798], [9.668, 7.883, 19.49], [4.586, 7.916, 23.566], [1.028, -0.168, 18.119], [8.084, 2.668, 23.553], [3.879, 1.913, 16.35], [10.229, 6.263, 18.499], [9.838, 1.374, 23.182], [2.837, 7.877, 21.61], [4.584, 2.671, 23.551], [1.088, 9.289, 22.094], [2.821, 3.476, 17.84], [4.421, 3.745, 19.876], [2.476, 1.143, 17.604], [1.132, 4.859, 18.026], [6.276, 9.548, 18.152], [8.089, 4.041, 22.084], [1.087, 5.475, 23.611], [8.098, 9.19, 19.931], [4.588, 0.232, 23.611], [6.335, 2.631, 21.596], [6.335, 7.878, 21.611], [1.094, 3.69, 19.836], [8.167, 3.787, 19.998], [1.088, 0.231, 23.612], [1.09, 2.669, 23.551], [8.033, 6.593, 20.04], [2.838, 6.622, 23.19], [4.631, 1.282, 19.021], [8.093, 5.475, 23.614], [9.837, -0.102, 21.803], [6.34, -0.097, 21.8], [2.491, 5.932, 19.076], [7.891, 5.091, 16.445], [8.916, 5.59, 14.328], [1.066, 8.747, 19.85], [9.839, 5.153, 21.796], [9.836, 7.874, 21.609], [4.588, 5.476, 23.61], [6.352, 2.648, 19.419], [8.086, 9.288, 22.096], [6.338, 1.379, 23.181], [9.741, 3.832, 17.979], [2.782, 2.259, 19.468], [1.115, 1.069, 19.767], [7.62, 7.213, 17.778], [2.838, 1.379, 23.18], [4.622, 9.075, 19.981], [2.836, 5.155, 21.795], [2.774, 5.615, 16.576], [6.319, 4.5, 18.479], [8.106, 0.075, 18.158], [8.088, 0.23, 23.616], [9.839, 6.621, 23.19], [1.088, 7.916, 23.566], [6.339, 6.624, 23.192], [4.818, 6.827, 18.784], [8.083, 7.915, 23.567], [9.756, 9.204, 17.959], [5.64, 1.646, 15.08], [8.028, -0.11, 15.987], [2.897, 3.114, 13.363], [2.91, 9.193, 18.106], [6.834, 3.029, 15.873], [9.542, 9.739, 15.314], [9.476, 8.028, 15.479], [9.872, 1.152, 17.95], [7.827, 7.093, 15.745], [0.26, 1.489, 13.602], [9.285, 4.309, 12.036], [2.559, 1.822, 14.818], [4.571, -0.024, 16.468], [6.241, 8.116, 15.226], [4.551, -0.42, 18.273], [9.366, 4.382, 15.586], [6.166, -0.374, 15.164], [7.991, 1.327, 19.757], [0.604, 0.038, 15.834], [8.659, 2.843, 15.256], [4.979, 3.711, 16.448], [1.052, 8.193, 13.304]]}, "run_times": ["melt and quench of 2 cells with the learned potential PET-MAD, 64 runs (166 atoms): 2,218 to 4,771 s each on 4 vCPUs (AMD EPYC, Intel Xeon).", "r²SCAN relaxation, 128 runs (166 atoms): 93 to 1,556 s each on 16 vCPUs (AMD EPYC, Intel Xeon).", "HSE06 single point, 4 runs (166 atoms): 420 to 564 s each on 16 vCPUs (AMD EPYC)."]}